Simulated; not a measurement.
{"formula": "Co2V2O7", "space_group": "C2/m", "property": "electronic permittivity and Born charges", "method": {"name": "HSE06 perturbation theory, with the ions held, on the structure from r²SCAN+U (U = 2.3 eV on Co and 1 eV on V), in its magnetic order", "program": "dft", "known_error": "In our tests of HSE06 on 15 magnetic insulators, beside four in which it gave no value or didn't finish, the electronic permittivity was typically 6% from the measured one, and no crystal's mean error was much over 10%, except in two compounds of Eu, whose values were 20 and 51% too high."}, "notes": ["The indices and the reflectance, at normal incidence, hold well below the gap and above the vibrations, and the polarisability is by Clausius and Mossotti's relation. A single permittivity is a mean over directions, and the single index and the reflectance follow from the mean electronic permittivity. The principal indices are listed lowest first, and the birefringence is their spread.", "Tensors have x along a and y in the plane of a and b, and a Born tensor is that of the atom at its site's listed position, with a row for each direction of the field. An element's sites are numbered in the structure's order.", "The structure's stability wasn't tested in HSE06.", "The remaining notes are on the crystal's structure and ground state.", "In our tests on oxides, the gap in r²SCAN with a U missed measured ones by 0.5 eV on average, and was about as often too wide as too narrow.", "r²SCAN+U can choose the wrong magnetic order, or give one to a crystal that really has none."], "structure": {"cell": {"a": 6.384, "b": 8.53, "c": 4.963, "beta": 102.07}, "sites": [["Co", "4g", 0, 0.3134, 0], ["V", "4i", 0.2464, 0, 0.401], ["O", "2c", 0, 0, 0.5], ["O", "4i", 0.4194, 0, 0.7252], ["O", "8j", 0.2336, 0.1684, 0.2136]], "relaxed_in": "r²SCAN+U (U = 2.3 eV on Co and 1 eV on V)", "starting_structure": "a calculated one from the Open Quantum Materials Database"}, "values": {"electronic_permittivity": 4.95, "refractive_index": 2.22, "principal_refractive_indices": [2.198, 2.212, 2.263], "birefringence": 0.065, "reflectance_below_the_gap": 0.144, "electronic_polarisability_Å3_per_formula_unit": 17.9, "electronic_permittivity_tensor": [[5.12, 0, -0.03], [0, 4.83, 0], [-0.03, 0, 4.9]], "born_charges_e": [{"site": "Co", "mean": 2.76, "tensor": [[2.71, 0, -0.07], [0, 2.63, 0], [0.02, 0, 2.94]]}, {"site": "V", "mean": 5.49, "tensor": [[6.96, 0, -0.35], [0, 4.85, 0], [-0.29, 0, 4.66]]}, {"site": "O1", "mean": -3.15, "tensor": [[-7.61, 0, 2.03], [0, -0.65, 0], [2.07, 0, -1.19]]}, {"site": "O2", "mean": -2.34, "tensor": [[-2.66, 0, -1.42], [0, -1.09, 0], [-0.96, 0, -3.27]]}, {"site": "O3", "mean": -2.17, "tensor": [[-1.6, -0.21, 0.42], [-0.06, -3.03, 1.65], [0.1, 1.62, -1.87]]}]}, "ground_state": {"method": "r²SCAN+U", "program": "dft", "energy_above_hull_meV_per_atom": 31, "magnetic_order": "antiferromagnetic"}, "notes_on_the_results": {"notes": ["The remaining notes are on the crystal's structure and ground state.", "The crystal lies 31 meV per atom above another structure of this formula, a measured one (COD 9007600) in space group P2_1/c."]}, "run_times": {"this_property": ["HSE06 single point (22 atoms, 18 k-points, spin-polarised): 4.3 min on 16 vCPUs (Intel Xeon).", "HSE06 DFPT permittivity and Born charges with their ground state (22 atoms, 18 k-points, further k-points of its own for the field's response, spin-polarised): 4.5 min on 32 vCPUs (Intel Xeon).", "Together these used 3.5 vCPU-hours."]}}